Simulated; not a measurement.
{"formula": "La3CuGeSe7", "space_group": "P6_3", "property": "point defect", "of": {"defect": "La on Cu's site"}, "method": {"name": "HSE06 supercell at one k-point, with the atoms held where r²SCAN+rVV10 left them after a search in PBEsol, and corrected for its size", "program": "VASP 6.6.1, with our DFT code for the band gap and the permittivities, and pydefect 0.10.1 for the correction"}, "notes": ["Charges from +2 to 0 were calculated, in a supercell of 48 atoms whose images lie 10.7 Å apart. There, at one mean-value k-point, away from Γ, VASP relaxed ten defect structures with PBEsol, and then, with r²SCAN+rVV10, the best at each charge that the defect held. A relaxation stops, often at its first step in the second functional, once it is predicted to gain under 4 meV more in the first or 8 meV in the second, and that gain is counted. One that runs out of steps may have up to 50 meV left. The size correction (after Kumagai and Oba) uses a static permittivity of 15.0 to 16.9 by axis.", "Only the nearest neighbours are listed, so longer bonds may be left out.", "The remaining notes are on the crystal's structure and ground state.", "r²SCAN+rVV10 puts Cu's and Ag's filled d levels too high, so such a compound's gap is typically 0.6 to 1.1 eV too narrow, and can close."], "caution": "Some of these results are doubtful; see the notes after them.", "values": {"host_band_gap_eV": 2.15, "stable_charges": null, "transition_levels": [{"charges": "+2/0", "above_valence_band_eV": null, "below_conduction_band_eV": null}]}, "structure": {"cell": {"a": 10.718, "c": 6.154}, "sites": [["La", "6c", 0.1306, 0.3562, 0], ["Cu", "2a", 0, 0, 0.0274], ["Ge", "2b", "1/3", "2/3", 0.4147], ["Se", "2b", "1/3", "2/3", 0.7924], ["Se", "6c", 0.0926, 0.2524, 0.5165], ["Se", "6c", 0.1006, 0.5797, 0.2644]], "relaxed_in": "r²SCAN+rVV10", "starting_structure": "a measured one from the Crystallography Open Database"}, "ground_state": {"method": "r²SCAN+rVV10", "program": "our DFT code", "energy_above_hull_meV_per_atom": 0, "magnetic_order": "none"}, "notes_on_the_results": {"notes": ["VASP then ran HSE06 on two of the defect's structures and on the perfect cell, with the atoms held. Those are the states that were stable in r²SCAN or might become so, with any other spin that lay lowest in PBEsol but that neither of the two could hold, and the hybrid hasn't tested any other charge. The valence-band top is the perfect cell's highest level, moved by r²SCAN's step from its k-point to the true top, and the gap of 2.1 eV is HSE06's by our DFT code.", "A carrier that is widely spread in r²SCAN isn't shown to be localised in the hybrid. In so small a cell its exchange with itself and the size correction then make its level too deep, so that isn't settled.", "As the Fermi level rises through the gap, the defect's charge seems to go from +2 to 0. (+2/0) isn't settled, and came out 1.78 eV above the valence-band top and 0.37 eV below the conduction-band bottom. It takes more than one electron at once (negative U), and there the charge +1 lies 0.23 eV higher by a hydrogen-like estimate. No negative state was found to be stable in the gap.", "Counting from the valence-band top, the study from r²SCAN+rVV10's energies, in the same gap, has (+2/0) at 1.88 eV.", "At a charge of +2, it has 6 Se at 2.84 to 3.04 Å and 1 Cu at 2.86 Å, where Cu had 3 Se at 2.37 Å, and lies 1.1 Å off the site, and one Cu atom has moved 0.9 Å away from the defect's site. At a charge of 0, it has 6 Se at 2.84 to 3.03 Å and 1 Cu at 2.87 Å, where Cu had 3 Se at 2.37 Å, and lies 1.1 Å off the site, and one Cu atom has moved 0.9 Å away from the defect's site.", "Where La has a partly filled d or f shell, its levels are less sure, since its structures and spins come from semilocal functionals, and a hybrid too can misplace such a shell. Much of the conduction-band bottom lies on La, whose 4f levels r²SCAN+rVV10 misplaces, so the defect's levels are less sure than usual. No run was made at a negative charge, since the search stops where PBEsol shows no level of the defect's own for more electrons, so such a state isn't ruled out."], "on_the_method": {"known_error": "This sort of defect wasn't checked systematically, but donors' levels deeper than 0.1 eV were 0.3 eV from measured ones on average, and anion vacancies' 0.5 eV."}}, "run_times": {"this_property": ["Our DFT code, r²SCAN single point (24 atoms, 36 k-points): 44 s on 4 vCPUs (AMD EPYC).", "Our DFT code, r²SCAN single point (24 atoms, 96 k-points): 24 s on 16 vCPUs (AMD EPYC).", "Our DFT code, r²SCAN single point with band energies, 2 runs (24 atoms, 36 k-points): 26 s (bands at 18 k-points) and 40 s (bands at 38 k-points) on 16 vCPUs (AMD EPYC).", "Our DFT code, HSE06 single point with band energies (24 atoms, 36 k-points, bands at 4 k-points): 9.7 min on 32 vCPUs (AMD EPYC).", "Our DFT code, r²SCAN single point with band energies (24 atoms, 45 k-points, bands at 4 k-points): 46 s on 4 vCPUs (AMD EPYC).", "Our DFT code, r²SCAN DFPT Γ-point phonons, permittivity and Born charges with their ground state (24 atoms, 45 k-points, further k-points of its own for the field's response): 3.2 min on 16 vCPUs (AMD EPYC).", "pydefect, finite-size charge corrections, 8 runs: 2 to 3 s each on 4 vCPUs (AMD EPYC), summing to 17 s.", "Its runs, timed or not, include those on the perfect crystal, and the semilocal search for the defect's structures."]}}